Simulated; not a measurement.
{"formula": "Na2LuMoO4(PO4)", "space_group": "Ibca", "property": "point defect", "of": {"defect": "Mg on Na's site"}, "method": {"name": "r²SCAN supercell at one k-point, searched from several starting structures in PBEsol, corrected for its size, and set against HSE06's band edges", "program": "VASP 6.6.1, with our DFT code for the band edges and the permittivity, and pydefect 0.10.1 for the correction"}, "notes": ["Charges from +1 to −1 were calculated, in a supercell of 104 atoms whose images lie 11.3 Å apart. There, at one mean-value k-point, away from Γ, VASP relaxed eleven defect structures with PBEsol, and then, with r²SCAN, the best at each charge that the defect held. A relaxation stops, often at its first step in the second functional, once it is predicted to gain under 4 meV more in the first or 8 meV in the second, and that gain is counted. One that runs out of steps may have up to 50 meV left. The size correction (after Kumagai and Oba) uses a static permittivity of 6 to 26 by axis.", "Only the nearest neighbours are listed, so longer bonds may be left out. In such a compound of Mo, HSE06's gap may be too wide as well as too narrow, and the levels' depths err with it. The edges' error also passes into the formation energies of charged states, and of those with a shallow or localised carrier.", "The remaining notes are on the crystal's structure and ground state.", "In a wide-gap oxide of Ti, V, Nb, Ta, Mo or W, the gap in r²SCAN is typically 0 to 15% below the measured edge of absorption, by our tests."], "caution": "Some of these results are doubtful; see the notes after them.", "structure": {"cell": {"a": 6.772, "b": 11.962, "c": 17.936}, "sites": [["Na", "16f", 0.0077, 0.0588, 0.1536], ["Lu", "8d", 0.25, 0.3207, 0], ["Mo", "8e", 0, 0.25, 0.3239], ["P", "8d", 0.25, 0.0676, 0], ["O", "16f", 0.0387, 0.1296, 0.7701], ["O", "16f", 0.0728, 0.1482, 0.0069], ["O", "16f", 0.214, 0.2278, 0.3802], ["O", "16f", 0.2402, 0.009, 0.5684]], "relaxed_in": "r²SCAN", "starting_structure": "a calculated one from the Materials Project"}, "values": {"host_band_gap_eV": 5.71, "stable_charges": [1, 0], "further_charges_may_be_stable": true, "transition_levels": [{"charges": "+1/0", "above_valence_band_eV": 3.47, "below_conduction_band_eV": 2.25, "kind": "electron localised at the defect"}], "formation_energy_with_fermi_level_at_valence_band_top_eV": {"+1": -2.89, "0": 0.57}, "formation_energy_with_fermi_level_in_mid_gap_eV": -0.04, "growth_for_these_energies": {"favours_the_defect": "most", "chemical_potentials_from_elements_at_0_K_eV": {"Mg": -3.47, "Na": -2.07}, "in_equilibrium_with": ["the phases into which the crystal would decompose, in its place", "solid Na₂MoO₄ from the Materials Project", "solid MgO from the Materials Project", "solid Mg₂Mo₃O₈ from our own calculations"]}, "unpaired_electrons": {"+1": 0, "0": 1}, "capture_of_a_carrier": {"charge_before": 0, "captures": "hole", "zero_phonon_line_eV": 3.47, "relaxation_energy_eV": 1.57, "mean_phonon_energy_meV": 62, "huang_rhys_factor": null, "classical_barrier_to_nonradiative_capture_eV": 0.57, "emission_peak_if_radiative_eV": 1.89, "emission_width_at_300_K_eV": 0.81}}, "ground_state": {"method": "r²SCAN", "program": "our DFT code", "energy_above_hull_meV_per_atom": 19, "magnetic_order": "none"}, "notes_on_the_results": {"notes": ["Aligned by the mean electrostatic potential, HSE06's valence-band top lies 0.80 eV below r²SCAN's, and its conduction-band bottom 0.37 eV above r²SCAN's, whose gap is 4.55 eV with the supercell's settings. Unless it is said below, a deep level stays put while those edges move, so its depth changes by that edge's shift.", "At the level (+1/0) the electron is localised on a single Mo (one with 4 O neighbours). Its energy is taken from the orbital that it fills, in the distorted cell with that orbital empty, since r²SCAN would spread it out, and moves with the conduction-band bottom from r²SCAN to HSE06. It isn't known whether the defect can turn negative, since no starting structure put a second electron into the first one's distortion.", "At a charge of +1, it has 4 O at 2.02 to 2.12 Å, where Na had 4 O at 2.28 to 2.66 Å. At a charge of 0 the defect has the localised electron. 71% of its orbital is on one Mo, with 21% in all on three O nearby. The Mo's 4 bonds to O, of 1.74 to 1.81 Å, lengthen by between 0.01 and 0.13 Å. Farther out, one Mg at 4.06 Å moves most, by 1.22 Å inwards.", "These energies put the crystal 19 meV per atom above its competing phases of other formulas, which is within the functional's error, so it is taken as level with them, which narrows the chemical potentials' range or fixes them.", "At a charge of 0 the defect can capture a hole from the valence-band top, which frees 3.47 eV. The atoms then move, by 10.8 amu^½ Å in mass-weighted distance, and give 1.57 eV to phonons, so the emission peaks at 1.89 eV. Of that relaxation, 0.43 eV is the correction for the cell's size, mostly for the ions' polarisation beyond it. The motion and its forces are only those within the cell. By the forces that set off that motion, the phonons' mean energy is 62 meV, and so the Huang–Rhys factor is 25. That makes the band 0.74 eV wide at half its height in the cold, and 0.81 eV at 300 K. The two states' parabolas cross 0.57 eV up, which is the classical barrier to capture without light. Any error in HSE06's gap passes into these energies. Stiff modes rule the phonons' mean energy, and far softer ones the atoms' motion, so that Huang–Rhys factor can't be trusted. The hole is taken from its band's edge, though by this method it first traps itself in this crystal, by 0.95 eV, which would lower the zero-phonon line by as much. In our tests in GaN, this method's emission peaks were 0.15 to 0.9 eV too low.", "At a charge of −1 the extra electrons spread widely from each of the search's usual starting structures that settled in PBEsol, whose conduction band lies too low. So four distorted starting structures were relaxed again at a k-point where that band lies 0.07 eV higher. The lowest structure that kept those electrons localised was relaxed in r²SCAN at the usual k-point, and kept them there too.", "By this method an electron also traps itself in the perfect crystal, by 1.40 eV, so no more than the rest of its depth binds it to the defect.", "With the Fermi level at the valence-band top, the formation energy is 7.56 eV at a charge of −1. By these runs that charge is never stable, and in a larger cell the defect may not keep it.", "O₂ is taken as no richer than at 1000 K and 1 bar, and all else is at 0 K. With the Fermi level less than 2.89 eV above the valence-band top its energy is below zero, so it would form until it had pushed the Fermi level back."], "on_the_method": {"known_error": "Twenty donors' levels were 0.15 eV from measured ones on average, but the seven deeper than 0.1 eV were 0.4 off and the worst 1.4; formation energies were 0.5 eV off for Schottky and Frenkel pairs, nearly all in halides, and a like calculation of neutral oxygen vacancies was 0.8 eV off."}}, "run_times": {"this_property": ["Our DFT code, r²SCAN single point (52 atoms, 16 k-points): 37 s on 4 vCPUs (Intel Xeon).", "Our DFT code, HSE06 single point with band energies (52 atoms, 16 k-points, bands at 2 k-points): 4.6 min on 32 vCPUs (Intel Xeon).", "Our DFT code, r²SCAN single point with band energies (52 atoms, 45 k-points, bands at 4 k-points): 22 s on 16 vCPUs (Intel Xeon).", "Our DFT code, r²SCAN DFPT Γ-point phonons, permittivity and Born charges with their ground state (52 atoms, 16 k-points, further k-points of its own for the field's response): 9.2 min on 16 vCPUs (Intel Xeon).", "pydefect, finite-size charge corrections, 17 runs: 2 to 3 s each on 4 vCPUs, summing to 42 s.", "Its runs, timed or not, include those on the perfect crystal, and any on an element, but not those behind its hull of competing phases."]}}